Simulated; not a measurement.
{"formula": "K2BaCd2Te4", "space_group": "C2/m", "property": "spin–orbit splittings at the band edges", "method": {"name": "r²SCAN with spin–orbit coupling", "program": "dft", "known_error": "In our tests on 11 semiconductors with no atom heavier than tellurium, r²SCAN's split-off energies were typically 5% under the measured ones (in Carrier and Wei, arXiv:cond-mat/0403409), while its gaps are usually too narrow, and its spin splittings have had only one test against measurement (Sakano et al., arXiv:1205.3005)."}, "notes": ["The bands, and so the gap, were made self-consistent with spin–orbit coupling, with no atom moved.", "The crystal has an inversion, which with time reversal keeps every level twofold, so no band's spins are split.", "Coordinates of k are in the reciprocal axes of the conventional cell.", "The remaining notes are on the crystal's structure and ground state.", "The gap in r²SCAN+rVV10 is typically 20 to 30% too narrow, by our tests."], "values": {"r²SCAN_gap_without_the_coupling_eV": 1.61, "r²SCAN_gap_with_the_coupling_eV": 1.52, "valence_top_at": "zone-boundary point k = (1, 0, 0)", "conduction_bottom_at": "Γ", "valence_spin_splitting_meV": 0, "valence_spin_splitting_coefficient_α_eV_Å": 0, "conduction_spin_splitting_meV": 0, "conduction_spin_splitting_coefficient_α_eV_Å": 0}, "structure": {"cell": {"a": 17.787, "b": 4.653, "c": 8.749, "beta": 111.1}, "sites": [["K", "4i", 0.1215, 0, 0.552], ["Ba", "2a", 0, 0, 0], ["Cd", "4i", 0.3263, 0, 0.0162], ["Te", "4i", 0.2138, 0, 0.1981], ["Te", "4i", 0.4765, 0, 0.2642]], "relaxed_in": "r²SCAN+rVV10", "starting_structure": "a calculated one from the Alexandria database"}, "ground_state": {"method": "r²SCAN+rVV10", "program": "dft", "energy_above_hull_meV_per_atom": 22, "magnetic_order": "none"}, "notes_on_the_results": {"notes": ["Without the coupling, neither edge is a threefold level that lies clear of the other bands, so no split-off energy is given."]}, "run_times": {"this_property": ["r²SCAN single point, 2 runs (9 atoms): 11 s (36 k-points) and 40 s (135 k-points) on 4 vCPUs (Intel Xeon).", "r²SCAN single point with band energies, 3 runs (9 atoms, 36 k-points): from 15 s (bands at 15 k-points) to 39 s (bands at 65 k-points) on 4 vCPUs (Intel Xeon), summing to 75 s.", "r²SCAN+SOC single point with band energies (9 atoms, 36 k-points, with a search for the band edges over many further k-points): 21 s on 16 vCPUs (Intel Xeon).", "Together these used 14 vCPU-minutes."]}}